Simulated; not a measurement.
{"formula": "CdAlBiTe", "space_group": "R3m", "property": "vacancy", "of": {"defect": "Cd vacancy", "charge": 0}, "method": {"name": "r²SCAN+rVV10 supercell, relaxed in a fixed cell", "program": "dft", "known_error": "In 25 pure metals the vacancy's energy was 0.3 eV from the measured one on average and up to 1.1 eV off, and five vacancies other than O's in compounds with a gap were 0.2 to 1.1 eV too low; no alloy or metallic compound was checked, and of magnetic compounds only two oxides, whose O vacancies were 0.3 and 0.9 eV too high."}, "notes": ["It is in a supercell of 64 atoms that repeats every 12.8 Å.", "In the compound the chemical potential of Cd is at most its element's, and wherever it is lower, the vacancy costs less by as much.", "This functional tends to spread holes that may really be localised, with a distortion and a deep level, and no starting structure was made to localise a single one.", "Only the neutral defect was calculated, though in a crystal with a gap a charged one may cost less.", "The values leave out spin–orbit coupling.", "The remaining notes are on the crystal's structure and ground state.", "Without spin–orbit coupling, the gap in r²SCAN+rVV10 of a compound of Pb, Bi or Po can be far wider than the real one, as it is in PbTe and Bi₂Te₃.", "With spin–orbit coupling a gap in r²SCAN+rVV10 is usually too narrow, so it needn't be nearer the real one than the gap without."], "caution": "Some of these results are doubtful; see the notes after them.", "structure": {"cell": {"a": 4.523, "c": 22.387}, "sites": [["Cd", "3a", 0, 0, 0], ["Al", "3a", 0, 0, 0.4989], ["Bi", "3a", 0, 0, 0.1271], ["Te", "3a", 0, 0, 0.6175]], "relaxed_in": "r²SCAN+rVV10", "starting_structure": "a calculated one, made by putting other elements into a structure from the Materials Project or the Crystallography Open Database and relaxing it with the learned potential PET-OMat"}, "values": {"formation_energy_with_its_atom_put_in_its_element_eV": 1.67, "the_same_with_no_atom_moved_eV": 2.34, "element_as": "hcp Cd (space group P6_3/mmc)", "change_of_net_moment_muB": 0.0}, "ground_state": {"method": "r²SCAN+rVV10", "program": "dft", "energy_above_hull_meV_per_atom": 12, "magnetic_order": "none"}, "notes_on_the_results": {"notes": ["The energy with no atom moved is rough, since it adds the gain by relaxing as found on the relaxation's coarser k-points.", "Relaxing moves the nearest atoms: 3 Te by 0.31 Å inwards; 1 Bi by 0.45 Å inwards.", "The crystal's gap in r²SCAN+rVV10 is 0.44 eV, and the vacancy leaves 2.0 holes in the valence band or near it. Electrons or holes crowd the band of so small a cell, and an estimate of that, 0.18 eV, has been taken off the energy. Even so, the vacancy's energy can lie 0.5 eV from a lone one's.", "The final run's finer k-points raised the vacancy's energy by 0.11 eV, which is included. A learned potential (PET-OMat) gave DFT its first guess, and found no other low minimum by pushing the atoms around this vacancy. From the undistorted crystal, DFT reached the same energy. A further starting structure for DFT had a new bond between two of the vacancy's anions. That gave no clearly lower form."]}, "run_times": {"this_property": ["The learned potential PET-OMat, relaxations of a supercell with a vacancy (63 atoms, 1 defect position): 24 s on 16 vCPUs (AMD EPYC).", "r²SCAN+rVV10 relaxation in a fixed cell, 4 runs (4 k-points): from 17 s (63 atoms, 5 steps) to 34 s (63 atoms, 9 steps) on 16 vCPUs, summing to 96 s.", "r²SCAN+rVV10 single point, 8 runs (63 atoms): from 19 s to 2.0 min (both of those: 4 k-points, spin-polarised) on 16 vCPUs, summing to 6.0 min.", "r²SCAN+rVV10 single point, 2 runs (4 atoms): 3 s (64 k-points) and 13 s (432 k-points) on 4 vCPUs.", "Together these used 2.2 vCPU-hours.", "Its runs, timed or not, include those on the perfect crystal, but not any shared ones behind its element's energy."]}}